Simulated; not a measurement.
{"formula": "La3TiBi5", "space_group": "P6_3/mcm", "property": "surface energy and work function", "of": {"face": "(0 0 0 1)", "terminations": ["TiBi (out of TiBi2), with La3Bi3 at 1.61 Å beneath it as cut", "Bi (out of TiBi2), with La3Bi3 at 1.61 Å beneath it as cut"]}, "method": {"name": "r²SCAN+rVV10 on a slab", "program": "dft", "known_error": "In our r²SCAN tests, work functions were 0.2 eV too low on average and up to 0.7 (37 faces of 16 crystals), and five elements' mean surface energies within 21% of measurement; compounds' are untested."}, "notes": ["The surface stress is rough: in our test on one face of a metal, it went from 0.8 to 1.9 N/m with the mesh and the thickness.", "The cut shares one plane's atoms unevenly between the two sides, and a face that ends in a whole plane can have very different values.", "The slab's two sides differ, so its energy and stress are their means, and any pair of numbers is in the order of the terminations.", "The slab is bare and stoichiometric. A learned potential (PET-OMat) chose its cut and starting positions, from which r²SCAN+rVV10 relaxed it, with its middle held. A reconstruction may have been missed, and no other thickness was tried.", "The values leave out spin–orbit coupling."], "values": {"mean_surface_energy_J_per_m2": 0.97, "work_function_eV": [3.61, 4.0], "mean_tensile_surface_stress_averaged_over_directions_N_per_m": 0.4, "outer_atoms_move_out_from_slab_middle_A": [{"Ti": -0.58, "Bi": -0.12}, {"Bi": -0.04}]}, "structure": {"cell": {"a": 9.751, "c": 6.455}, "sites": [["La", "6g", 0.3813, 0, 0.25], ["Ti", "2b", 0, 0, 0], ["Bi", "4d", "1/3", "2/3", 0], ["Bi", "6g", 0.7496, 0, 0.25]], "relaxed_in": "r²SCAN+rVV10", "starting_structure": "a measured one from the Crystallography Open Database", "slab": {"atoms": 36, "thickness_A": 12.9, "surface_cell": {"a": 9.75, "b": 9.75, "gamma": 120.0}}}, "ground_state": {"method": "r²SCAN+rVV10", "program": "dft", "energy_above_hull_meV_per_atom": 0, "magnetic_order": "none"}, "notes_on_the_results": {"notes": ["The cut breaks 14.6 La–Bi (3.44 to 3.47 Å), 3.6 La–La (3.97 Å), 3.6 Ti–Bi (2.93 Å), 2.4 Bi–Bi (3.23 Å) and 1.2 Ti–Ti (3.23 Å) bonds per nm², for the two new faces together.", "Another cut of this face gives 0.99 J/m², as the mean of its two sides.", "Another cut of this face gives 0.97 J/m²."]}, "run_times": {"this_property": ["The learned potential PET-OMat, first guess at the structure, which DFT may not use (18 atoms): 9 s on 4 vCPUs (AMD EPYC).", "The learned potential PET-OMat, screening and relaxations of candidate slabs, 4 runs: from 49 s (at most 112 atoms, 1 face) to 4.3 min (at most 112 atoms, 11 faces) on 16 vCPUs (AMD EPYC), summing to 7.4 min.", "r²SCAN+rVV10 relaxation in a fixed cell, 6 runs (cell with vacuum): from 48 s (36 atoms, 16 k-points, 5 steps) to 9.0 min (108 atoms, 8 k-points, 8 steps) on 16 vCPUs (AMD EPYC), summing to 22 min.", "r²SCAN+rVV10 relaxation in a fixed cell (108 atoms, 8 k-points, cell with vacuum, 7 steps): 4.2 min on 32 vCPUs (AMD EPYC).", "r²SCAN+rVV10 single point, 13 runs: from 19 s (18 atoms, 396 k-points) to 7.1 min (108 atoms, 18 k-points, cell with vacuum) on 16 vCPUs (AMD EPYC), summing to 31 min.", "Together these used 18 vCPU-hours.", "These runs were for 7 cuts of its faces together."]}}